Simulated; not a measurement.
{"formula": "FeNiPt2", "space_group": "P4/mmm", "property": "pair of antisites", "of": {"defect": "Fe and Ni on each other's sites", "charge": 0}, "method": {"name": "r²SCAN supercell, relaxed in a fixed cell", "program": "dft", "known_error": "It wasn't checked against measurement; in our tests larger cells changed it by up to 0.52 eV, and may change it by more where the two atoms aren't neighbours or leave their sites."}, "notes": ["Those differ slightly, which adds to the error of any difference between the runs, and can by itself fail a check.", "Two nearby atoms of unlike elements, from among Fe, Ni and Pt, were exchanged in a ferromagnetic supercell of 64 atoms that repeats every 10.6 Å, and all atoms were relaxed in the fixed cell.", "The values leave out spin–orbit coupling.", "The remaining notes are on the crystal's structure and ground state.", "r²SCAN can give a metal moments that are too large, or that the real one lacks, and can choose the wrong order."], "values": {"energy_to_exchange_two_nearby_atoms_eV": 0.45}, "structure": {"cell": {"a": 3.855, "c": 3.641}, "sites": [["Fe", "1a", 0, 0, 0], ["Ni", "1c", 0.5, 0.5, 0], ["Pt", "2e", 0, 0.5, 0.5]], "relaxed_in": "r²SCAN", "starting_structure": "a calculated one from the Materials Project"}, "ground_state": {"method": "r²SCAN", "program": "dft", "energy_above_hull_meV_per_atom": 0, "magnetic_order": "ferromagnetic"}, "notes_on_the_results": {"notes": ["The cheapest pair is Fe–Ni (2.73 Å), whose exchange takes 0.45 eV.", "The mean distance to the atoms that were nearest to each site goes from 2.68 to 2.67 Å with Ni on Fe's site (3 Ni, 1 Fe and 8 Pt) and from 2.68 to 2.69 Å with Fe on Ni's site (1 Ni, 3 Fe and 8 Pt, which end at 2.62 to 2.87 Å).", "The exchanged atoms' moments: Ni +0.9 μB, against +1.0 on its own site; Fe +3.4 μB, against +3.5 on its own site. Each is counted in a sphere whose size follows the atom's shortest bond, so part of a change can come from that. It changes the crystal's net moment by −0.66 μB.", "A learned potential (PET-OMat) gave DFT its first guesses, and found no other low minimum by pushing the atoms around this pair, leaving aside any in which it goes back. Also relaxed: Ni–Pt (2.65 Å), 0.04 eV higher; Fe–Pt (2.65 Å), 0.61 eV higher. Part of that comparison is only on the relaxation's coarser k-points."]}, "run_times": {"this_property": ["The learned potential PET-OMat, relaxations of a supercell with an antisite pair (64 atoms, 3 defect positions): 26 s on 16 vCPUs (AMD EPYC).", "r²SCAN relaxation in a fixed cell, 2 runs (64 atoms, 16 k-points, spin-polarised): 6 s (3 steps) and 8 s (6 steps) on one H100 GPU.", "r²SCAN relaxation in a fixed cell, 3 runs (64 atoms, 16 k-points, spin-polarised): from 79 s to 2.0 min (both of those: 2 steps) on 16 vCPUs (AMD EPYC), summing to 5.0 min.", "r²SCAN relaxation in a fixed cell (64 atoms, 16 k-points, spin-polarised, 4 steps): 4.1 min on 4 vCPUs (Intel Xeon 6975P-C).", "r²SCAN single point, with its SCF unconverged (64 atoms, 16 k-points, spin-polarised): 23 min on 16 vCPUs (AMD EPYC).", "r²SCAN single point, 2 runs (64 atoms, 16 k-points, spin-polarised): 26 to 27 min each on 32 vCPUs (Intel Xeon).", "r²SCAN single point (64 atoms, 16 k-points, spin-polarised): 20 s on one H100 GPU.", "r²SCAN single point (64 atoms, 16 k-points, spin-polarised): 9.9 min on 16 vCPUs (AMD EPYC).", "r²SCAN single point, 6 runs (spin-polarised): from 6 s (4 atoms, 256 k-points) to 14 min (64 atoms, 16 k-points) on 4 vCPUs, summing to 28 min.", "r²SCAN single point (64 atoms, 192 k-points, spin-polarised): 12 min on 16 vCPUs (AMD EPYC).", "r²SCAN single point (64 atoms, 192 k-points, spin-polarised): 6.9 min on 32 vCPUs (AMD EPYC).", "Together these used 48 vCPU-hours and 34 s of an H100.", "Its runs, timed or not, include those on the perfect crystal."]}}